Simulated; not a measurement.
{"formula": "Hf4C3", "space_group": "R-3m", "property": "plasma frequency and Fermi velocity", "method": {"name": "r²SCAN", "program": "The DFT code and BoltzTraP2 26.3.1", "known_error": "In our tests on 28 metals, its plasma frequencies missed the measured ones by 13% in the median and were mostly too high, most of all in the magnets Fe and FeSn, at 1.7 and 2.6 times the measured."}, "notes": ["BoltzTraP2 interpolated the bands from 1456 irreducible k-points. The sums over the Fermi surface are at 300 K, without spin–orbit coupling. The plasma frequency is Drude's, unscreened. All electrons are taken to have one mean free path λ, which isn't calculated. Correlations that make electrons heavier are left out."], "values": {"plasma_frequency_eV": 3.12, "rms_fermi_velocity_1e5_m_per_s": 3.77, "resistivity_times_mean_free_path_1e-16_ohm_m2": 21.2, "lowest_plasma_frequency_eV": 2.41, "highest_plasma_frequency_eV": 3.42, "resistivity_times_mean_free_path_along_best_axis_1e-16_ohm_m2": 17.5, "resistivity_times_mean_free_path_along_worst_axis_1e-16_ohm_m2": 36.3}, "structure": {"cell": {"a": 3.29, "c": 31.862}, "sites": [["Hf", "6c", 0, 0, 0.1226], ["Hf", "6c", 0, 0, 0.2926], ["C", "3a", 0, 0, 0], ["C", "6c", 0, 0, 0.4189]], "relaxed_in": "r²SCAN", "starting_structure": "a calculated one from the Open Quantum Materials Database"}, "ground_state": {"method": "r²SCAN", "program": "dft", "energy_above_hull_meV_per_atom": 36, "magnetic_order": "none"}, "notes_on_the_results": {"notes": ["The plasma frequency is 3.42 eV in the ab plane and 2.41 along c, with a root mean square of 3.12.", "The resistivity times λ is 17.5 × 10⁻¹⁶ Ω m² in the ab plane and 36.3 along c, with a harmonic mean of 21.2."]}, "run_times": {"this_property": ["r²SCAN single point with band energies, 2 runs (7 atoms, 432 k-points): 10 s (bands at 88 k-points) and 12 s (bands at 198 k-points) on 4 vCPUs (AMD EPYC).", "r²SCAN single point with band energies, 5 runs (7 atoms, 432 k-points): from 8 s (bands at 320 k-points) to 12 s (bands at 1,456 k-points) on 16 vCPUs (AMD EPYC), summing to 50 s.", "BoltzTraP2, band interpolation and Boltzmann transport, 4 runs (7 atoms, 3 bands): from 3 s (88 irreducible k-points) to 13 s (1,456 irreducible k-points) on 4 vCPUs (AMD EPYC), summing to 24 s.", "Together these used 16 vCPU-minutes."]}}